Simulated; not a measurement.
{"formula": "La6AsO12", "space_group": "R-3", "property": "plasma frequency and Fermi velocity", "method": {"name": "r²SCAN", "program": "The DFT code and BoltzTraP2 26.3.1", "known_error": "In our tests on 28 metals, its plasma frequencies missed the measured ones by 13% in the median and were mostly too high, most of all in the magnets Fe and FeSn, at 1.7 and 2.6 times the measured."}, "notes": ["BoltzTraP2 interpolated the bands from 376 irreducible k-points. The sums over the Fermi surface are at 300 K, without spin–orbit coupling. The plasma frequency is Drude's, unscreened. All electrons are taken to have one mean free path λ, which isn't calculated. Correlations that make electrons heavier are left out.", "These are the figures of the magnetic order that is given, and can change much with that order.", "The remaining notes are on the crystal's structure and ground state.", "r²SCAN can give a metal moments that are too large, or that the real one lacks, and can choose the wrong order."], "caution": "The crystal's structure or ground state is in some doubt; see the notes after the results.", "values": {"plasma_frequency_eV": 0.71, "rms_fermi_velocity_1e5_m_per_s": 0.78, "resistivity_times_mean_free_path_1e-16_ohm_m2": 82.0, "lowest_plasma_frequency_eV": 0.66, "highest_plasma_frequency_eV": 0.74, "resistivity_times_mean_free_path_along_best_axis_1e-16_ohm_m2": 76.1, "resistivity_times_mean_free_path_along_worst_axis_1e-16_ohm_m2": 96.8, "spin_polarisation_of_current_percent": -100}, "structure": {"cell": {"a": 10.286, "c": 9.823}, "sites": [["La", "18f", 0.049, 0.2548, 0.6519], ["As", "3a", 0, 0, 0], ["O", "18f", 0.038, 0.2293, 0.4062], ["O", "18f", 0.0405, 0.1692, 0.8962]], "relaxed_in": "r²SCAN", "starting_structure": "a calculated one from the Alexandria database"}, "ground_state": {"method": "r²SCAN", "program": "dft", "energy_above_hull_meV_per_atom": 119, "magnetic_order": "ferromagnetic"}, "notes_on_the_results": {"notes": ["The plasma frequency is 0.74 eV in the ab plane and 0.66 along c, with a root mean square of 0.71.", "The resistivity times λ is 76.1 × 10⁻¹⁶ Ω m² in the ab plane and 96.8 along c, with a harmonic mean of 82.0.", "The mean plasma frequency is 0.02 eV for the majority spin and 0.71 eV for the minority spin, which add in squares. In these sums the two spins have 0.00 and 0.51 states per eV and atom. With one relaxation time, the current's spin polarisation is 100%, in favour of the minority spin.", "The remaining notes are on the crystal's structure and ground state.", "The ground state's Fermi level lies about 0.1 eV below a gap of about 3.9 eV, with 1 hole between them for every 19 atoms. The crystal's carriers and moments are those of holes in its anions' p bands. A functional without exact exchange spreads such holes too far, and so can a hybrid on the same symmetric structure. A real crystal would probably trap them, on single anions or in bonds between two, and not be a magnetic metal."]}, "run_times": {"this_property": ["r²SCAN single point with band energies, 5 runs (19 atoms, 320 k-points, spin-polarised): from 31 s (bands at 50 k-points) to 1.8 min (bands at 320 k-points) on 16 vCPUs (AMD EPYC), summing to 6.0 min.", "BoltzTraP2, band interpolation and Boltzmann transport, 3 runs (19 atoms, 14 bands): from 4 s (50 irreducible k-points) to 5 s (376 irreducible k-points) on 4 vCPUs (AMD EPYC), summing to 13 s.", "Together these used 96 vCPU-minutes."]}}